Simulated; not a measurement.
{"formula": "Ba2NiWO6", "space_group": "Fm-3m", "property": "relaxed structure and ground state", "method": {"name": "revPBE+D3", "program": "dft", "in_general": "The crystal is relaxed with density functional theory in a plane-wave PAW code, using revPBE+D3, with spin. That is revPBE, a GGA functional, with the D3(BJ) correction for dispersion forces. DFT starts from a learned potential's guess (PET-MAD or PET-OMat) where that lies near the starting structure, and from the starting structure too where the guess goes far. A few collinear magnetic orders are tried wherever a moment survives, and the relaxation keeps the starting symmetry unless such an order lowers it. All this is at 0 K, for perfectly ordered crystals, without zero-point energy, spin–orbit coupling or a Hubbard U."}, "values": {"volume_Å3_per_atom": 13.2, "density_g_per_cm3": 7.71, "formation_energy_eV_per_atom": -2.278, "band_gap_eV": 1.68, "least_direct_gap_eV": 1.71, "magnetic_order": "antiferromagnetic", "net_spin_moment_μB_per_formula_unit": 0.0, "largest_atomic_spin_moment_μB": 1.57}, "structure": {"cell": {"a": 8.082}, "sites": [["Ba", "8c", 0.25, 0.25, 0.25], ["Ni", "4a", 0, 0, 0], ["W", "4b", 0.5, 0.5, 0.5], ["O", "24e", 0.2601, 0, 0]], "relaxed_in": "revPBE+D3", "starting_structure": "a measured one from the Crystallography Open Database", "before_relaxation": {"space_group": "Fm-3m", "cell": {"a": 8.064}, "sites": [["Ba", "8c", 0.25, 0.25, 0.25], ["Ni", "4a", 0, 0, 0], ["W", "4b", 0.5, 0.5, 0.5], ["O", "24e", 0.253, 0, 0]]}}, "measured": ["Measured at an unlisted temperature: a = 8.064 Å (Nomura and Kawakubo, Journal of the Physical Society of Japan 17, 1771, 1962; COD 1541639). The relaxed volume is 0.7% larger. In the measured cell, the relaxed fractional coordinates put every atom within 0.06 Å of its measured place."], "notes_on_the_results": {"notes": ["Relaxed Ba₂NiWO₆: space group Fm-3m, 10 atoms in the primitive cell, 13.20 Å³ per atom, 7.71 g/cm³", "Neighbours: Ba has 12 O at 2.86 Å [BaO₁₂ cuboctahedron]. Ni has 6 O at 2.10 Å [NiO₆ octahedron]. W has 6 O at 1.94 Å [WO₆ octahedron]. O has 1 W at 1.94 Å, 1 Ni at 2.10 Å (W–O–Ni 180°) and 4 Ba at 2.86 Å. The shortest Ba–Ni distance is 3.50 Å and Ba–W 3.50 Å.", "Formation energy: −2.278 eV per atom, from bcc Ba (space group Im-3m), ferromagnetic fcc Ni (space group Fm-3m), bcc W (space group Im-3m) and O₂ molecules.", "Magnetism: antiferromagnetic, with no net moment. Spins are opposed in half of the Ni–Ni pairs at 5.72 Å and in all at 8.08 Å. The spins form alternating (111) layers, 4.7 Å apart. The moments within atomic spheres, whose radii are about 0.4 of each atom's shortest bond and so grow with it, are Ni ±1.57, O ±0.04 μB.", "This is the lowest state found from four collinear starts. On the structure relaxed from parallel spins, rougher runs with fewer k-points give the states these energies in meV per Ni, by the share of Ni–Ni pairs that are opposed: this order (half at 5.72 Å), −44; 2/3 at 5.72 Å, −1.4; parallel, 0; no moments, +862. With the full k-points, and relaxed only where that promised a gain, this state lies 45 meV per Ni below parallel spins. Relaxing this order promised next to no gain, so its structure is the one to which the parallel start relaxed. In the list, the state at +862 is a metal.", "Band gap (revPBE+D3): 1.68 eV, indirect. The least direct gap is 1.71 eV. That is in the zone of the magnetic cell, which is twice as large as the crystal's primitive cell and folds its bands."]}, "run_times": {"this_calculation": ["revPBE+D3 single point, 7 runs: from 6 s (10 atoms, 4×4×4 k-mesh, light settings) to 32 s (20 atoms, 196 k-points, spin-polarised) on 4 vCPUs (Intel Xeon), summing to 92 s.", "revPBE+D3 relaxation (10 atoms, 4×4×4 k-mesh, spin-polarised, 5 steps): 13 s on 4 vCPUs (Intel Xeon).", "revPBE+D3 single point with band energies, 3 runs (20 atoms, 196 k-points, spin-polarised): from 11 s (bands at 41 k-points) to 14 s (bands at 30 k-points) on 16 vCPUs (AMD EPYC), summing to 36 s.", "s-dftd3, D3 dispersion energies at several volumes (10 atoms): 2 s on 4 vCPUs (AMD EPYC).", "Together these used 17 vCPU-minutes."]}}